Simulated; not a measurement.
{"material": "amorphous Al₇₃B₁₅Ca₁₂ oxide", "family": "silicate glasses and oxynitrides", "design": {"base": "Al", "second": "B", "second_percent": 15, "third": "Ca", "third_percent": 12, "fourth": null, "fourth_percent": 0, "nitrogen": 0}, "nominal_atomic_percent": {"Al": 29.92, "B": 6.15, "Ca": 4.92, "O": 59.02}, "method": "The learned potential PET-MAD-S 1.6 cooled 6 melts of about 100 atoms (starting temperature 3200 to 3800 K) at 89 to 110 K/ps, with its pressure corrected to DFT's, to 45% of their starting temperature, and then to 300 K in a few ps. r²SCAN+rVV10 then relaxed each glass's atoms and volume at 0 K. Springs kept the hot anions from pairing. So fast a quench leaves more disorder than a real glass has, and the composition may really crystallise or unmix. VASP then calculated the cells in r²SCAN+rVV10 at one k-point, without spin. A cell counts as relaxed if no force is over 0.15 eV/Å. A learned potential proposes how the ions follow a strain or a field, and directions in which it slides are pinned. That can leave one cell's modulus a fifth too high. The moduli are Voigt's averages, an upper bound. Neighbours are counted within 1.32 times the cation's usual distance to its three nearest anions, and their means are over the cations. The mean bond length averages each kind of bond's median. The formation energy is from the elements' crystals and molecules, whose runs had their own cutoff and k-meshes, with no correction. The electrons' responses are plain r²SCAN's. The spectrum is of independent electrons on a finer mesh, with the empty bands raised by HSE06's shift. Tauc's line is fitted where α is 30,000 to 200,000 per cm, and no gap is given where it ends well below the cells' lowest transitions. The index is at 633 nm, from ε∞ in a finite field, with that spectrum's dispersion.", "check_against_measurements": {"summary": "Against measurements on dense films and bulk glasses of oxides and oxynitrides, this method's mean error, and its root-mean-square error in a change, were: density 1% low and 5% (45 cases); Young's modulus 18% low and 21% (29 cases); index 1% high and 3% (34 cases); dielectric constant κ 3% low and 37% (76 cases); Tauc gap 13% low and 23% (31 cases, and 1 with no value). Over amorphous materials of all sorts, they were 1% high and 2% for 50 bond lengths, and 1% high and 13% for 53 coordination numbers. No formation energy or thermal conductivity was compared.", "properties": {"density": {"bar": "met", "least_change_taken_as_resolved": "12%"}, "Young's modulus": {"bar": "missed, with an error in a change of 21% (23% among films), against a bar of 11% and 64% for predicting no change", "least_change_taken_as_resolved": "26%"}, "refractive index": {"bar": "missed, with an error in a change of 4.1% among films, against a bar of 3.5% and 19% for predicting no change", "least_change_taken_as_resolved": "7%"}, "dielectric constant κ": {"bar": "missed, with an error in a change of 37% (45% among films), against a bar of 15% and 90% for predicting no change", "least_change_taken_as_resolved": "45%"}, "Tauc gap": {"bar": "missed, with an error in a change of 23%, against a bar of 9% and 39% for predicting no change", "least_change_taken_as_resolved": "26%"}, "mean bond length": {"bar": "missed, with an error in a change of 2.7% among films, against a bar of 2% and 22% for predicting no change", "least_change_taken_as_resolved": "4%"}, "mean coordination number": {"bar": "missed, with an error in a change of 13% (15% among films), against a bar of 10% and 69% for predicting no change", "least_change_taken_as_resolved": "17%"}}}, "density_g_per_cm3": {"mean": 2.986, "standard_error": 0.016, "cells": 6}, "youngs_modulus_gpa": {"mean": 120.55, "standard_error": 5.881, "cells": 6}, "refractive_index": {"mean": 1.662, "standard_error": 0.002, "cells": 4}, "static_dielectric_constant": {"mean": 8.373, "standard_error": 0.319, "cells": 4}, "tauc_gap_ev": {"mean": 5.899, "standard_error": 0.105, "cells": 4}, "mean_coordination": {"mean": 4.559, "standard_error": 0.069, "cells": 6}, "mean_bond_length_angstrom": {"mean": 1.864, "standard_error": 0.013, "cells": 6}, "formation_energy_ev_per_atom": {"mean": -3.142, "standard_error": 0.004, "cells": 6}, "reuss_lower_bound_on_youngs_modulus_gpa": 109.991, "neighbours": {"Al": {"O": {"number": 4.508, "median_distance_angstrom": 1.801}}, "B": {"O": {"number": 3.162, "median_distance_angstrom": 1.384}}, "Ca": {"O": {"number": 6.655, "median_distance_angstrom": 2.419}}, "O": {"Al": {"number": 2.286, "median_distance_angstrom": 1.801}, "B": {"number": 0.331, "median_distance_angstrom": 1.384}, "Ca": {"number": 0.547, "median_distance_angstrom": 2.419}}}, "spectrum": {"note": "Near and below the gap it includes the defect states that so fast a quench leaves.", "photon_energy_ev": [4.9, 5.4, 5.9, 6.4, 6.9, 7.4, 7.9, 8.4, 8.9], "epsilon_2": [0.0, 0.002, 0.032, 0.091, 0.204, 0.366, 0.606, 0.911, 1.336]}, "notes_on_the_results": {"remarks": ["HSE06's highest filled and lowest empty levels at Γ, which may be a defect's, lie 5.79, 5.55, 5.39, 5.39 eV apart in the cells. It puts the six levels on each side of the gap 1.21 eV further apart, on average, than r²SCAN does.", "Tauc's line is fitted to the cells' mean r²SCAN spectrum of independent electrons, raised by that much, where α is 30,000 to 200,000 cm⁻¹. α first reaches 10,000 cm⁻¹ at 6.30 eV and 100,000 cm⁻¹ at 7.75 eV.", "The cells' own indices are 1.659, 1.668, 1.656, 1.662, and those cells' mean density is 2.996 g/cm³."]}, "run_times": ["melt and quench on the learned potential PET-MAD-S 1.6 (with VASP's single points, to correct its pressure), 6 runs (98 to 100 atoms): 6,062 to 6,881 s each on 4 vCPUs (AMD EPYC).", "r²SCAN+rVV10 relaxation in VASP, 6 runs (98 to 100 atoms): 264 to 755 s each on 16 vCPUs (AMD EPYC, Intel Xeon).", "r²SCAN response to a field in VASP, 4 runs (100 atoms): 774 to 1,437 s each on 16 vCPUs (AMD EPYC).", "r²SCAN+rVV10 force constants in VASP, 4 runs (100 atoms): 456 to 1,082 s each on 16 vCPUs (AMD EPYC, Intel Xeon).", "r²SCAN+rVV10 elastic constants in VASP, 6 runs (98 to 100 atoms): 641 to 942 s each on 16 vCPUs (AMD EPYC, Intel Xeon).", "HSE06 levels in VASP, 4 runs (100 atoms): 110 to 175 s each on 16 vCPUs (AMD EPYC, Intel Xeon).", "r²SCAN optical spectrum in VASP, 4 runs (100 atoms): 367 to 628 s each on 16 vCPUs (AMD EPYC, Intel Xeon)."]}